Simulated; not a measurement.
{"formula": "C6H14N4O4S", "space_group": "C2/c", "property": "refractive index and optical absorption", "method": {"name": "r²SCAN+rVV10 by independent particles, moved to HSE06's gap, without excitons, local fields, phonons or spin–orbit coupling", "program": "dft", "known_error": "In our tests on three crystals of molecules or rare-gas atoms the refractive index was 6 to 9% too high, partly because their relaxed cells are denser than the measured ones."}, "notes": ["Local fields, which are strong in a molecule or a molecular ion, would lower the index most along its bonds, and can halve the birefringence, though they hardly changed a carbonate's.", "The onsets rest on HSE06's gap, which is too narrow in such crystals, and leave out excitons, which lower a real edge and so take back much of that error, or reverse it. In our two tests, that gap lay 0.3 and 0.4 eV above the measured edge of absorption.", "Coordinates of k are in the reciprocal axes of the conventional cell.", "The remaining notes are on the crystal's structure and ground state.", "In a crystal of molecules, the gap in r²SCAN+rVV10 was typically 35 to 45% narrower than by G₀W₀ in our tests."], "structure": {"cell": {"a": 8.602, "b": 5.482, "c": 20.614, "beta": 99.85}, "sites": [["C", "8f", 0.0108, 0.1012, 0.1183], ["C", "8f", 0.0709, 0.2876, 0.345], ["C", "8f", 0.1048, 0.0503, 0.9285], ["H", "8f", 0.0676, 0.3005, 0.561], ["H", "8f", 0.0856, 0.0195, 0.6526], ["H", "8f", 0.0888, 0.1949, 0.0895], ["H", "8f", 0.1202, 0.3517, 0.9864], ["H", "8f", 0.1389, 0.1944, 0.3119], ["H", "8f", 0.152, 0.3976, 0.3795], ["H", "8f", 0.1586, 0.3735, 0.2049], ["O", "8f", 0.1402, 0.2542, 0.7782], ["O", "8f", 0.2452, 0.0117, 0.4446], ["N", "8f", 0.0471, 0.2505, 0.9523], ["N", "8f", 0.0496, 0.4496, 0.1915], ["S", "4e", 0, 0.614, 0.25]], "relaxed_in": "r²SCAN+rVV10", "starting_structure": "a measured one from the Crystallography Open Database"}, "values": {"refractive_index_at_long_wavelengths": 1.62, "electronic_permittivity": 2.63, "refractive_index_at_589_nm": 1.64, "refractive_index_at_589_nm_by_polarisation": {"at 8° from c": 1.59, "along b": 1.63, "nearly perpendicular to the bc plane": 1.69}, "birefringence_at_long_wavelengths": 0.102, "birefringence_at_589_nm": 0.105, "abbe_number": 62, "onset_of_direct_absorption_at_1_per_μm_eV": 6.51, "onset_above_band_gap_eV": 0.08, "onset_of_direct_absorption_at_10_per_μm_eV": 6.82, "direct_absorption_at_589_nm_per_μm": 0, "efficiency_of_an_ideal_solar_cell_0.5_μm_thick_by_direct_absorption_percent": 0.0}, "ground_state": {"method": "r²SCAN+rVV10", "program": "dft", "energy_above_hull_meV_per_atom": 143, "magnetic_order": "none"}, "notes_on_the_results": {"notes": ["Every transition is moved up by 1.21 eV, which makes the least direct gap 6.43 eV, as in HSE06. That is also its band gap.", "The transition across r²SCAN+rVV10's least direct gap, at the zone-boundary point k = (0.5, 0.5, −0.5), is forbidden or nearly so: its Kane energy 2|p|²/m is under 0.01 eV. The first transition at that point whose mean Kane energy is 1 eV or more lies 0.40 eV higher.", "Some polarisation reaches 1 per μm at 6.47 eV, and at 6.69 eV all of them do, a spread of 0.21 eV. The first polarisation lies at 26° from c and the last at 32° from c, 58° apart. In between, the strongest absorption falls back to 1.8 per μm, at 6.64 eV.", "Up to 13 eV, the mean ε₂, smoothed by 0.1 eV, has peaks of 1.6 at 7.5 eV, 1.9 at 9.6 eV and 3.1 at 12.1 eV.", "The remaining notes are on the crystal's structure and ground state.", "Its volume ends 6% smaller than in the measured structure from which it began. The calculation leaves out thermal and zero-point expansion."]}, "run_times": {"this_property": ["HSE06 single point with band energies (58 atoms, 15 k-points, bands at 6 k-points): 33 s on 16 vCPUs (AMD EPYC).", "r²SCAN+rVV10 single point with independent-particle optics (58 atoms, 48 k-points, 24-point k-mesh for the optics, 214 bands, k·p interpolation between the k-points): 48 s on 16 vCPUs (Intel Xeon).", "r²SCAN+rVV10 single point with independent-particle optics (58 atoms, 48 k-points, 1 k-point for the optics, 89 empty bands): 27 s on 16 vCPUs (Intel Xeon).", "Together these used 29 vCPU-minutes."]}}